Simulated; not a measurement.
{"formula": "CuCr2O6", "space_group": "P-1", "property": "relaxed structure and formation energy", "method": {"name": "r²SCAN+U (U = 1 eV on Cr)", "program": "dft", "known_error": "On oxides and halides with a U in our tests, it missed measured formation enthalpies by 0.03 eV per atom and volumes by 1% on average. Its competing phases and elements may have used any of our builds. Put on one zero, their energies agreed within 0.13 meV per atom in nine of ten, but about one magnetic run in fifty ended in another state."}, "notes": ["The hull is built from a list of measured and predicted phases of these elements, in the same method. Most of those were relaxed by a learned potential and then loosely by DFT, which in a few left the potential's cell as it was.", "The energies of the metals with a U, and of O₂, F₂ and Cl₂, each have a shift that is fitted to measured formation enthalpies.", "A label such as O1 counts that element's sites, in the structure's order.", "The formation energy is relative to fcc Cu, Cr's fitted energy and O₂'s fitted energy.", "Our list of phases has no other structure of this formula, so none was compared.", "r²SCAN binds monovalent Cu in oxides too weakly against divalent Cu and the metal, by about 0.1 eV for each Cu atom in our test against measurement. So it makes Cu₂O unstable against CuO and Cu, though the real one is stable.", "A non-collinear magnetic order, of which none was calculated, may be lower.", "r²SCAN+U can choose the wrong magnetic order, or give one to a crystal that really has none."], "caution": "Some of these results are doubtful; see the notes after them.", "values": {"formation_energy_eV_per_atom": -1.526, "energy_above_hull_meV_per_atom": 75, "band_gap_eV": 0.39, "gap_is_direct": false, "least_direct_gap_eV": 0.62, "density_g_per_cm3": 3.99, "volume_Å3_per_atom": 12.18, "magnetic_order": "ferrimagnetic", "kind_of_order_is_decided_in_this_method": false, "net_moment_μB_per_formula_unit": 1.0, "dimensions_of_bonding": 3, "is_polar": false, "nearest_neighbours_Å": {"Cr–O": 1.61, "Cu–O": 1.93}, "neighbours": {"Cu": "6 O (4 at 1.93 and 2 at 2.57 Å) [2 more O at 3.07 Å]", "Cr": "5 O at 1.61 to 1.92 Å", "O1": "1 Cr at 1.61 Å and 1 Cu at 1.93 Å (Cr–O–Cu 140°)", "O2": "3 Cr (1 at 1.87, 1 at 1.88 and 1 at 1.92 Å)", "O3": "1 Cr at 1.67 Å and 2 Cu at 1.93 and 2.57 Å"}, "shortest_distances_of_other_pairs_Å": {"Cr–Cr": 2.94, "Cu–Cr": 3.24, "Cu–Cu": 3.66}, "lowest_mixture_of_other_formulas": [{"formula": "CuCrO4", "space_group": "Cmcm", "share_of_atoms": 0.667, "formation_energy_eV_per_atom": -1.363, "structure_is_from": "the Materials Project"}, {"formula": "CrO2", "space_group": "P4_2/mnm", "share_of_atoms": 0.333, "formation_energy_eV_per_atom": -2.077, "structure_is_from": "the Materials Project"}], "energy_above_that_mixture_meV_per_atom": 75}, "structure": {"cell": {"a": 3.662, "b": 4.996, "c": 6.368, "alpha": 78.21, "beta": 86.43, "gamma": 73.92}, "sites": [["Cu", "1a", 0, 0, 0], ["Cr", "2i", 0.2128, 0.529, 0.6783], ["O", "2i", 0.0969, 0.8363, 0.7451], ["O", "2i", 0.2572, 0.5134, 0.3852], ["O", "2i", 0.3102, 0.2513, 0.8837]], "relaxed_in": "r²SCAN+U (U = 1 eV on Cr)", "before_relaxation": {"source": "a guess, made by putting other elements into another crystal's structure, and relaxing or resizing it with learned potentials", "space_group": "P-1", "cell": {"a": 3.686, "b": 5.056, "c": 6.375, "alpha": 79.54, "beta": 85.24, "gamma": 73.4}, "sites": [["Cu", "1a", 0, 0, 0], ["Cr", "2i", 0.2089, 0.5246, 0.6785], ["O", "2i", 0.0852, 0.8321, 0.7512], ["O", "2i", 0.2642, 0.5028, 0.3873], ["O", "2i", 0.3073, 0.2467, 0.8718]]}}, "notes_on_the_results": {"notes": ["A learned potential took the relaxation's first steps, and DFT finished it. Its relaxation looked for no distortion of lower symmetry, except any that an order of spins or orbitals brings. A separate calculation of its harmonic phonons, in the same method, gave an imaginary mode. That may mean that the crystal would distort at 0 K, but in a metal or a magnet it can also be only an error of that calculation. These values are for the structure as given.", "Through its 6 O, Cu shares edges with 2 Cu, and corners with 6 Cr. Through its 5 O, Cr shares edges with 2 Cr, and corners with 3 Cu and 2 Cr (Cr–O–Cr 150°).", "The relaxed crystal is itself among the listed phases, one built by analogy with a form of CuV₂O₆.", "The magnetic order is undecided, since the lowest states are too close to rank with confidence.", "The gap depends on the order: in r²SCAN+U and on the same k-points, another state, with opposed spins and no net moment, has a gap that is 0.11 eV wider.", "Occupations of the d shells' natural orbitals, out of 1 for each spin, with U = 1 eV on Cr: Cr, majority 0.93, 0.46 × 2, 0.45, 0.38 and minority 0.39, 0.38, 0.34, 0.31, 0.19.", "The electrons with a U may settle in several states, and this is the lowest that a search found in this cell.", "The band gap is indirect, from the zone-boundary point k = (0, 0.5, 0) to a point near k = (−0.36, 0.24, 0.19). Both edges of the gap belong to the majority spin. The least direct gap within one spin lies at a point near k = (0.18, −0.17, 0.42). Here k is in the reciprocal axes of the conventional cell.", "The crystal has moments on Cu, which has no U, and in our tests on such compounds the gap in r²SCAN+U was typically a third of HSE06's."]}, "run_times": {"relaxation_and_ground_state": ["The learned potential PET-OMat, first guess at the structure, which DFT may not use (9 atoms): 10 s on 4 vCPUs (AMD EPYC).", "r²SCAN+U single point, 7 runs (9 atoms): from 9 s (60 k-points, spin-polarised, light settings) to 27 s (160 k-points, spin-polarised, light settings) on 4 vCPUs (AMD EPYC), summing to 1.9 min.", "r²SCAN+U single point, 18 runs (spin-polarised): from 8 s (9 atoms, 192 k-points, light settings) to 22 s (18 atoms, 200 k-points) on 16 vCPUs (AMD EPYC), summing to 3.9 min.", "r²SCAN+U search for the lowest filling of the orbitals, 2 runs (9 atoms, 24 k-points, spin-polarised, light settings): 10 to 36 s each on 4 vCPUs (AMD EPYC).", "r²SCAN+U single point (9 atoms, 90 k-points, spin-polarised): 41 s on 4 vCPUs (AMD EPYC).", "r²SCAN+U single point, 7 runs (18 atoms, spin-polarised, light settings): from 14 s (80 k-points) to 27 s (96 k-points) on 16 vCPUs (AMD EPYC), summing to 2.1 min.", "r²SCAN+U relaxation, 4 runs: from 12 s (9 atoms, 160 k-points, 8 steps) to 28 s (18 atoms, 96 k-points, spin-polarised, 6 steps) on 16 vCPUs (AMD EPYC), summing to 84 s.", "r²SCAN+U single point with band energies, 3 runs (9 atoms, 400 k-points, spin-polarised): from 16 s (bands at 30 k-points) to 28 s (bands at 592 k-points) on 16 vCPUs (AMD EPYC), summing to 69 s.", "Together these used 2.5 vCPU-hours."]}}